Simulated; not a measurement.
{"title": "Dissociative adsorption, on bare Cu(100): Ti(NMe₂)₄ dissociates at its bond to NMe₂", "sort": "dissociative adsorption", "process": "Steps of this sort occur in chemical vapour and atomic layer deposition. These molecules and this surface are one of many combinations that were calculated for comparison, and need not be a working process.", "equation": "Ti(NMe₂)₄ → Ti(NMe₂)₃* + NMe₂*", "notation": "A star marks what is bound to the surface. NMe₂ is dimethylamido.", "surface": "bare Cu(100)", "molecules": ["Ti(NMe₂)₄, tetrakis(dimethylamido)titanium (TDMAT)"], "series": [{"series": "on several surfaces: Ti(NMe₂)₄ dissociates at its bond to NMe₂", "what_changes": "the surface", "here": "bare Cu(100)"}, {"series": "on bare Cu(100): TiL₄ dissociates at its bond to L", "what_changes": "the ligand L", "here": "NMe₂"}], "method": {"slab": "The slab was cut from the bulk crystal, with 4 atomic layers. The lowest 2 are held at the bulk's places. The cell has r²SCAN+rVV10's own lattice constants. For this record DFT relaxed all but the 32 held atoms of the slab's 64 (Cu₆₄), in a periodic cell of 10.07 by 10.07 Å at 90° (1.01 nm²) that is 25 Å high.", "dft": "Plane-wave PAW DFT in our DFT code, with a cutoff of 510 eV (around which the plane waves fade out), a 4×4 mesh of k-points shifted from Γ by 0.5 and 0.5 of a step, Gaussian smearing of 0.2 eV and a dipole correction. Each gas is one molecule in a box, at the same cutoff. Structures were converged on r²SCAN+rVV10's own forces, to 0.03 eV/Å unless a doubt says otherwise, by our optimiser, in which a learned potential only chooses the next point. Each energy is then a single point with a search for lower electronic states, magnetic ones included. The values in rev-vdW-DF2 and RPBE are such single points on r²SCAN+rVV10's structures, and not those methods' own minima or saddles. RPBE has no dispersion term, so can put a state that dispersion binds, as it does a large adsorbed molecule, far too high.", "search": "Paths were searched with the potential PET-MAD (PET-MAD-S 1.6, learned from r²SCAN without spin), with D3(BJ) added. From 8 choices of reacting atoms it relaxed 216 poses with the bonds half made, tried to climb from 32 of them to saddles, and drove the bonds from 20 other starts, and found 26 paths, repeats included. The choices were of these sorts: over one Cu atom; with the molecule's Ti brought to a Cu atom bonded to eight Cu, and its N to a Cu atom bonded to eight Cu; with only the ligand brought to a Cu atom bonded to eight Cu. A second learned potential made 185 further searches for saddles and relaxed 200 poses of the adsorbed gas. The path that is given began as the second potential's proposal. 10 of the lowest paths were then tried in DFT. The record gives one that runs downhill from the gas if there is one, and otherwise the lowest, preferring those without side reactions. Each saddle has a negative curvature in DFT, and was followed down on both sides. A lower path, or another reaction altogether, may exist. Any barrier between the gas and the path's start wasn't searched for in DFT.", "zero_point_terms": "They are harmonic, from the vibrations of 14 atoms at and around the reacting bonds, with all the others held. Each is for r²SCAN+rVV10's own states, and needn't suit a method whose value is between others. None is given for a value whose free molecule isn't wholly among those atoms.", "warnings": "The optimiser's points go through the program's interface for dynamics, which can warn of a trajectory's energy whenever the search jumps to an unrelated structure. A real change of electronic state at a given structure shows against its single point, and is then listed as a doubt."}, "known_errors": ["This sort of step missed our check against measurements. Against 10 barriers from the gas to the dissociation of H₂, CH₄ and NH₃ on elemental metals, derived from experiments, r²SCAN+rVV10 was off by 0.34 eV on average (55% of their mean size), and too low in 9. Of 24 differences over 0.3 eV between those cases, r²SCAN+rVV10 had the right sign in 24, and was off by 0.26 eV (35%) on average. Most of the references are for a rigid face, where ours relaxes. That of H₂ on Ru is on the way in from the gas, where ours is a later saddle. No precursor was checked.", "In 97 random steps of this kind, searched with one potential, a second search with twice the tries found a path more than 0.1 eV lower, or one with no barrier, in 16, where barriers averaged 0.9 eV. Three slower ones hadn't ended, and neither search can find a mechanism that wasn't among its routes.", "On our structures, mostly of non-metals, VASP's single points repeated 133 of r²SCAN+rVV10's barriers to 0.008 eV on average (1% of their mean size), and 159 reaction energies to 0.012 eV (1%). A finer k-mesh moved such values by under 0.01 eV on average (under 1%), and by 0.17 eV at most.", "Energies are electronic ones, extrapolated to no smearing, with no zero-point, thermal or entropy terms and no spin–orbit coupling. They hold for this slab and coverage, and the slab's size wasn't varied for this case."], "doubts": ["Some of these results are doubtful; see the notes after them."], "reacting_bonds": {"site_and_mechanism": "over one Cu atom", "bonds_to_break": ["Ti65–N67"], "pairs_that_the_search_drew_together": ["Ti65–Cu64", "N67–Cu64"]}, "outcome": "One saddle was found on the path.", "values": [{"quantity": "barrier", "definition": "The energy of the saddle less that of the adsorbed complex. The path itself starts 0.17 eV above the latter, and no barrier between those two was calculated.", "eV": {"r²SCAN+rVV10": 0.53, "rev-vdW-DF2": 0.54, "RPBE": 0.51}, "agreement": "The slab's 2 methods with dispersion span 0.01 eV, or 2% of r²SCAN+rVV10's value.", "zero_point_term_to_add_eV": {"r²SCAN+rVV10": -0.03}}, {"quantity": "saddle's energy from the gas", "definition": "The energy of the saddle less that of the reactants apart. It's negative where the saddle lies below the gas's level.", "eV": {"r²SCAN+rVV10": -1.31, "rev-vdW-DF2": -0.62, "RPBE": 2.24}, "agreement": "The slab's 2 methods with dispersion agree on the sign, and span 0.69 eV, or 53% of r²SCAN+rVV10's value. RPBE, without dispersion, has the opposite sign to r²SCAN+rVV10."}, {"quantity": "reverse barrier", "definition": "The energy of the saddle less that of the path's end.", "eV": {"r²SCAN+rVV10": 0.06, "rev-vdW-DF2": 0.08, "RPBE": 0.13}, "agreement": "The slab's 2 methods with dispersion span 0.02 eV.", "zero_point_term_to_add_eV": {"r²SCAN+rVV10": -0.01}}, {"quantity": "largest rise", "definition": "Each method's own largest rise from one state to a later one, between the reactants and the products, among the states that it calculated. In r²SCAN+rVV10 it's from the adsorbed complex to the saddle.", "eV": {"r²SCAN+rVV10": 0.53, "rev-vdW-DF2": 0.54, "RPBE": 2.24}, "agreement": "The slab's 2 methods with dispersion span 0.01 eV, or 2% of r²SCAN+rVV10's value.", "zero_point_term_to_add_eV": {"r²SCAN+rVV10": -0.03}}, {"quantity": "adsorption energy", "definition": "The energy of the adsorbed complex less that of the reactants apart. It's negative where the gas binds, before it reacts. Only places near the reacting sites were searched.", "eV": {"r²SCAN+rVV10": -1.84, "rev-vdW-DF2": -1.16, "RPBE": 1.73}, "agreement": "The slab's 2 methods with dispersion agree on the sign, and span 0.68 eV, or 37% of r²SCAN+rVV10's value. RPBE, without dispersion, has the opposite sign to r²SCAN+rVV10."}, {"quantity": "reaction energy", "definition": "The energy of the path's end less that of the reactants apart. It's negative where the step releases energy. The product is the minimum in which this path ends, and may not be the lowest.", "eV": {"r²SCAN+rVV10": -1.37, "rev-vdW-DF2": -0.7, "RPBE": 2.11}, "agreement": "The slab's 2 methods with dispersion agree on the sign, and span 0.67 eV, or 49% of r²SCAN+rVV10's value. RPBE, without dispersion, has the opposite sign to r²SCAN+rVV10."}, {"quantity": "reaction energy to the lowest product found", "definition": "The same equation's energy, to the lowest product of a separate search over sites and conformers, which a learned potential proposed and DFT relaxed. No path to that product was calculated. This case's series take this value. Its route or site, before it relaxed: over one Cu atom. In it Ti65 is bonded to N85, N76, N94, Cu50, Cu51, Cu54 and Cu55; N67 is bonded to C66, C68, Cu60 and Cu64.", "eV": {"r²SCAN+rVV10": -1.95, "rev-vdW-DF2": -1.29, "RPBE": 1.47}, "agreement": "The slab's 2 methods with dispersion agree on the sign, and span 0.66 eV, or 34% of r²SCAN+rVV10's value. RPBE, without dispersion, has the opposite sign to r²SCAN+rVV10."}], "rate_constants": {"about": "log₁₀ of rates in s⁻¹ over one saddle at one site, by harmonic transition-state theory. Each takes its method's energies, and r²SCAN+rVV10's quantum vibrations of the atoms that the zero-point terms cover, with those under 50 cm⁻¹ raised to that. The spread is that of the methods with dispersion. It isn't the whole error, since tunnelling, other paths, anharmonic motion and the other atoms' entropy are left out. None is given where a barrier is too low for the theory, or from a molecule that the method binds by under 3kT. They haven't been checked against measurements, and aren't rates of growth or etching.", "tables": [{"of": "From the adsorbed complex over the saddle. The molecule can desorb instead, so this doesn't rank gases by how readily they react.", "rates": [{"celsius": 100, "log10_per_second": {"r²SCAN+rVV10": 5.9, "rev-vdW-DF2": 5.8, "RPBE": null}, "spread_in_decades": 0.1}, {"celsius": 200, "log10_per_second": {"r²SCAN+rVV10": 7.4, "rev-vdW-DF2": 7.2, "RPBE": null}, "spread_in_decades": 0.2}, {"celsius": 300, "log10_per_second": {"r²SCAN+rVV10": 8.3, "rev-vdW-DF2": 8.2, "RPBE": null}, "spread_in_decades": 0.1}, {"celsius": 400, "log10_per_second": {"r²SCAN+rVV10": 9.0, "rev-vdW-DF2": 8.9, "RPBE": null}, "spread_in_decades": 0.1}]}, {"of": "Backwards from the path's end over the saddle.", "rates": [{"celsius": 100, "log10_per_second": {"r²SCAN+rVV10": 11.9, "rev-vdW-DF2": 11.6, "RPBE": 10.9}, "spread_in_decades": 0.3}, {"celsius": 200, "log10_per_second": {"r²SCAN+rVV10": 12.0, "rev-vdW-DF2": 11.8, "RPBE": 11.2}, "spread_in_decades": 0.2}, {"celsius": 300, "log10_per_second": {"r²SCAN+rVV10": 12.1, "rev-vdW-DF2": 11.9, "RPBE": 11.5}, "spread_in_decades": 0.2}, {"celsius": 400, "log10_per_second": {"r²SCAN+rVV10": 12.2, "rev-vdW-DF2": 12.0, "RPBE": 11.6}, "spread_in_decades": 0.2}]}]}, "states": {"about": "All of these are r²SCAN+rVV10's, unless a key names another method. An atom's number is its place in the cell, and a bonded neighbour is any atom within about 1.3 times the sum of the covalent radii, which at a saddle can be a mere contact. Energies count from the surface before the step, with any arriving gas far away. An imaginary wavenumber is from DFT's curvature along a direction that the optimiser's model gave, so its size is a lower limit. Where a molecule has no bound empty level, its LUMO is a state of its box. A d band's centre is taken from 10 eV below the Fermi level to 5 eV above. The dipole is the whole cell's, and is positive where its positive end is on top.", "in_order": [{"state": "the surface before the step", "is": "a minimum", "bonded_neighbours_Å": {"Cu64": "8 Cu at 2.49 to 2.52"}, "bader_charges_e": {"Cu64": -0.02}, "work_function_eV": 4.66, "d_band_centres_from_the_fermi_level_eV": {"Cu64": -2.52}, "dipole_e_Å": 0.01}, {"state": "the arriving gas", "is": "a molecule of TiC₈H₂₄N₄", "lengths_Å": {"Ti65–N67": 1.91}, "bonded_neighbours_Å": {"Ti65": "N76 1.91, N94 1.91, N85 1.91, N67 1.91", "N67": "C68 1.44, C66 1.45, Ti65 1.91"}, "bader_charges_e": {"Ti65": 2.07, "N67": -1.22}, "homo_lumo_gap_eV": {"r²SCAN+rVV10": 3.47}}, {"state": "the adsorbed complex", "is": "a minimum off the path, the lowest that was found with the gas whole, which may lie at another site", "energy_eV": -1.84, "lengths_Å": {"Ti65–N67": 2.02, "N94–Cu63": 2.09, "Ti65–Cu51": 2.75}, "bonded_neighbours_Å": {"Cu51": "N76 2.21, 8 Cu at 2.51 to 2.64, Ti65 2.75", "Cu63": "N94 2.09, 8 Cu at 2.52 to 2.67, Ti65 2.94", "Ti65": "N85 1.95, N76 1.97, N67 2.02, N94 2.03, Cu51 2.75, Cu52 2.92, Cu63 2.94", "N67": "C68 1.46, C66 1.47, Ti65 2.02, Cu52 2.10", "N94": "C95 1.47, C93 1.47, Ti65 2.03, Cu63 2.09"}, "bader_charges_e": {"Cu51": 0.04, "Cu63": 0.13, "Ti65": 1.99, "N67": -1.18, "N94": -1.18, "sum over the atoms from the gas": -0.08}, "work_function_eV": 2.9, "dipole_e_Å": 0.97, "other_bonds_since_the_reactants": "Cu51–Ti65, Cu51–N76, Cu52–Ti65, Cu52–N67, Cu63–Ti65 and Cu63–N94 formed"}, {"state": "the path's start", "is": "a minimum", "energy_eV": -1.67, "lengths_Å": {"Ti65–N67": 2.14, "Ti65–Cu64": 2.95, "N67–Cu64": 2.01}, "other_bonds_since_the_reactants": "Cu51–Ti65 and Cu51–N85 formed"}, {"state": "the saddle", "is": "a saddle", "energy_eV": -1.31, "lengths_Å": {"Ti65–N67": 2.69, "Ti65–Cu64": 2.75, "N67–Cu64": 2.06}, "imaginary_wavenumber_per_cm": 93, "bonded_neighbours_Å": {"Cu64": "N67 2.06, 8 Cu at 2.47 to 2.67, Ti65 2.75", "Ti65": "N94 1.90, N76 1.91, N85 2.06, Cu64 2.75, Cu51 2.85, Cu63 2.91", "N67": "C68 1.46, C66 1.47, Cu64 2.06, Cu60 2.20"}, "bader_charges_e": {"Cu64": 0.09, "Ti65": 1.91, "N67": -1.15, "sum over the atoms from the gas": -0.14}, "work_function_eV": 3.08, "dipole_e_Å": 0.88, "other_bonds_since_the_reactants": "Cu51–Ti65, Cu51–N85, Cu60–N67 and Cu63–Ti65 formed"}, {"state": "the path's end", "is": "a minimum", "energy_eV": -1.37, "lengths_Å": {"Ti65–N67": 3.34, "Ti65–Cu64": 2.83, "N67–Cu64": 2.05}, "bonded_neighbours_Å": {"Cu64": "N67 2.05, 8 Cu at 2.46 to 2.75, Ti65 2.83", "Ti65": "N94 1.90, N76 1.92, N85 2.00, Cu51 2.72, Cu64 2.83, Cu63 2.86, Cu52 3.03", "N67": "C68 1.46, C66 1.46, Cu60 2.00, Cu64 2.05"}, "bader_charges_e": {"Cu64": 0.11, "Ti65": 1.88, "N67": -1.1, "sum over the atoms from the gas": -0.12}, "work_function_eV": 3.06, "dipole_e_Å": 0.89, "other_bonds_since_the_reactants": "Cu51–Ti65, Cu51–N85, Cu52–Ti65, Cu60–N67 and Cu63–Ti65 formed"}]}, "structures": {"about": "Positions in Å of the reacting groups and the atoms that hold them, with the vacuum along +z. The slab is periodic in its plane, so two bonded atoms may be printed a cell apart. The minima and saddles are r²SCAN+rVV10's.", "the path's start": "Cu51 4.98 0.06 11.54; Cu52 5.06 2.55 11.32; Cu60 -0.04 2.52 11.29; Cu63 2.49 -0.03 11.32; Cu64 2.57 2.47 11.54; Ti65 3.78 1.27 13.94; C66 0.91 2.27 13.92; N67 2.24 2.70 13.51; C68 2.41 4.07 14.00; H69 0.79 2.33 15.01; H70 0.13 2.92 13.48; H71 0.70 1.24 13.60; H72 1.57 4.70 13.66; H73 3.33 4.52 13.63; H74 2.43 4.10 15.10; C75 1.95 -0.95 14.70; N76 2.70 0.22 15.11; C77 2.37 0.61 16.46; H78 2.12 -1.19 13.64; H79 2.21 -1.83 15.30; H80 0.87 -0.77 14.81; H81 2.77 1.59 16.70; H82 2.75 -0.12 17.20; H83 1.28 0.65 16.59; C84 5.06 -1.56 13.99; N85 5.28 -0.19 13.52; C86 6.64 0.18 13.92; H87 4.11 -1.95 13.63; H88 5.07 -1.61 15.09; H89 5.86 -2.23 13.61; H90 6.87 1.21 13.66; H91 6.78 0.05 15.01; H92 7.39 -0.48 13.44; C93 5.32 1.94 16.32; N94 4.88 2.39 15.01; C95 5.56 3.61 14.62; H96 4.97 0.94 16.54; H97 6.42 1.93 16.37; H98 4.97 2.62 17.11; H99 5.30 3.90 13.60; H100 5.32 4.44 15.30; H101 6.65 3.47 14.63", "the saddle": "Cu51 5.00 0.04 11.53; Cu52 5.01 2.55 11.33; Cu60 0.03 2.58 11.39; Cu63 2.52 -0.06 11.31; Cu64 2.51 2.40 11.53; Ti65 3.57 1.15 13.73; C66 0.33 1.59 13.85; N67 1.29 2.48 13.19; C68 1.23 3.75 13.92; H69 0.53 1.50 14.92; H70 -0.70 1.97 13.74; H71 0.36 0.58 13.41; H72 0.20 4.14 13.96; H73 1.84 4.52 13.43; H74 1.59 3.63 14.95; C75 2.01 -1.20 14.64; N76 2.61 0.07 14.98; C77 2.35 0.39 16.37; H78 2.18 -1.45 13.58; H79 2.43 -2.02 15.25; H80 0.92 -1.19 14.79; H81 2.62 1.42 16.60; H82 2.91 -0.28 17.05; H83 1.28 0.26 16.61; C84 5.23 -1.37 14.09; N85 5.27 0.00 13.58; C86 6.56 0.56 13.94; H87 4.35 -1.91 13.73; H88 5.21 -1.38 15.19; H89 6.11 -1.93 13.75; H90 6.63 1.62 13.67; H91 6.75 0.46 15.02; H92 7.39 0.02 13.43; C93 4.93 2.30 15.94; N94 4.27 2.64 14.69; C95 4.43 4.06 14.43; H96 4.89 1.22 16.13; H97 5.98 2.60 15.92; H98 4.45 2.81 16.78; H99 3.96 4.34 13.48; H100 3.97 4.66 15.23; H101 5.49 4.32 14.36", "the path's end": "Cu51 5.09 -0.02 11.51; Cu52 4.97 2.51 11.35; Cu60 -0.07 2.60 11.38; Cu63 2.57 -0.04 11.35; Cu64 2.46 2.40 11.66; Ti65 3.82 0.98 13.70; C66 0.35 1.65 13.93; N67 0.99 2.65 13.07; C68 0.97 3.90 13.83; H69 0.81 1.61 14.92; H70 -0.72 1.90 14.07; H71 0.41 0.65 13.48; H72 -0.06 4.21 14.07; H73 1.43 4.72 13.26; H74 1.52 3.81 14.77; C75 2.17 -1.35 14.55; N76 2.76 -0.07 14.90; C77 2.45 0.25 16.28; H78 2.40 -1.62 13.51; H79 2.53 -2.15 15.21; H80 1.07 -1.31 14.63; H81 2.75 1.26 16.53; H82 2.96 -0.45 16.97; H83 1.38 0.15 16.47; C84 5.47 -1.51 14.09; N85 5.48 -0.13 13.59; C86 6.77 0.46 13.94; H87 4.58 -2.05 13.75; H88 5.51 -1.53 15.18; H89 6.35 -2.05 13.70; H90 6.80 1.52 13.67; H91 6.98 0.34 15.01; H92 7.59 -0.06 13.40; C93 5.06 2.23 15.88; N94 4.33 2.54 14.66; C95 4.32 3.97 14.43; H96 5.10 1.15 16.06; H97 6.09 2.61 15.84; H98 4.57 2.69 16.75; H99 3.74 4.22 13.54; H100 3.87 4.50 15.29; H101 5.34 4.36 14.29"}, "notes_on_the_results": {"doubts": ["In the saddle the molecule comes within 2.8 Å of its periodic image, so the values are those of a crowded layer."]}, "run_times": ["search for the step's paths with the learned potential PET-MAD and D3(BJ) (101 atoms): 6,431 s on 16 vCPUs (AMD EPYC).", "first guesses at the step's saddles with the learned potential PET-MAD and D3(BJ) (101 atoms): 682 s on 16 vCPUs (AMD EPYC).", "searches for saddles and their ends with a learned potential, and not DFT, 3 runs (101 atoms): 28 to 469 s each on one shared H100.", "turning groups about their bonds, with no energies: 3 s on 4 vCPUs (AMD EPYC).", "relaxations with a learned potential, and not DFT, 2 runs (101 atoms): 57 to 76 s each on one shared H100.", "checks of the proposed structures with the learned potential PET-MAD and D3(BJ), 2 runs (101 atoms): 32 to 140 s each on 8 vCPUs (AMD EPYC).", "r²SCAN+rVV10 relaxation in our DFT code, with the learned potential PET-MAD choosing the steps, 7 runs (64 to 101 atoms): 91 to 1,035 s each on 16 vCPUs (AMD EPYC, Intel Xeon).", "r²SCAN+rVV10 single point in our DFT code, with a search for lower electronic states, 7 runs (64 to 101 atoms): 460 to 5,539 s each on 16 vCPUs (AMD EPYC, Intel Xeon).", "r²SCAN+rVV10 relaxation of a molecule in our DFT code, with the learned potential PET-MAD choosing the steps (37 atoms): 38 s on 16 vCPUs (AMD EPYC).", "r²SCAN+rVV10 single point of a molecule in our DFT code, with a search for lower electronic states (37 atoms): 40 s on 16 vCPUs (AMD EPYC).", "r²SCAN+rVV10 search for saddles and their ends in our DFT code, with the learned potential PET-MAD choosing the steps (101 atoms): 7,692 s on 16 vCPUs (AMD EPYC).", "a run of our DFT code that needed more memory, 7 runs (101 atoms): 499 to 2,139 s each on 16 vCPUs (AMD EPYC, AMD EPYC 9755, Intel Xeon).", "r²SCAN+rVV10 single point in our DFT code, with a search for lower electronic states, 3 runs (101 atoms): 375 to 554 s each on 32 vCPUs (AMD EPYC, Intel Xeon).", "search for the lowest product with the learned potential PET-MAD and D3(BJ) (101 atoms): 721 s on 16 vCPUs (AMD EPYC).", "rev-vdW-DF2 single point in our DFT code, with a search for lower electronic states (101 atoms): 225 s on 32 vCPUs (AMD EPYC).", "RPBE single point in our DFT code, with a search for lower electronic states (101 atoms): 232 s on 32 vCPUs (AMD EPYC).", "rev-vdW-DF2 single point of a molecule in our DFT code, with a search for lower electronic states (37 atoms): 34 s on 16 vCPUs (AMD EPYC).", "RPBE single point of a molecule in our DFT code, with a search for lower electronic states (37 atoms): 15 s on 16 vCPUs (AMD EPYC).", "rev-vdW-DF2 single point in our DFT code, with a search for lower electronic states (64 atoms): 523 s on 16 vCPUs (AMD EPYC).", "RPBE single point in our DFT code, with a search for lower electronic states (64 atoms): 462 s on 16 vCPUs (Intel Xeon 6975P-C).", "rev-vdW-DF2 single points on 3 structures in our DFT code, with a search for lower electronic states (101 atoms): 1,009 s on 32 vCPUs (AMD EPYC).", "RPBE single points on 3 structures in our DFT code, with a search for lower electronic states (101 atoms): 845 s on 32 vCPUs (AMD EPYC).", "r²SCAN+rVV10 force constants by finite differences in our DFT code, 5 runs (37 to 101 atoms): 417 to 6,377 s each on 16 vCPUs (AMD EPYC, Intel Xeon)."]}